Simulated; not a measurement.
{"material": "YC₂ on ZnO(0001)", "family": "contacts to zinc oxide and gallium oxide", "design": {"semiconductor": "ZnO", "face": "(0001)", "contact": "YC2"}, "name": "YC₂ on ZnO(0001)", "semiconductor": "ZnO", "semiconductor_face": "(0001)", "contact": "YC2", "contact_structure": "relaxed from COD 1532420", "contact_space_group": "I4/mmm", "spin": "none, so any magnetic order is left out", "terminating_element": null, "segregated_element": null, "method": "Periodic cells of alternating semiconductor and contact, each with two interfaces and its own orientation of the contact, which takes the strain. The learned potential PET-MAD chose each cell's endings and arrangement. Our DFT code then relaxed all but the semiconductor's middle in r²SCAN (PAW, 480 eV). A barrier joins r²SCAN's Fermi level to the bulk's HSE06 band edges through the electrostatic potential in that middle, with spin–orbit coupling in the valence edge. It is the named face's, and the interface energy is the mean of that face's and the opposite one's. The interface energy is against the bulk semiconductor and the strained contact, whose strain energy is the learned potential's, at the chemical potentials given, which are in the middle of any range that is left free, and against the pure element for any added atoms. That with no reservoir has each cell at the potentials that favour it least, of those that the two crystals allow. A relaxation has settled once its forces are under 0.12 eV/Å and the next step promises under 0.03 eV, or once they are under 0.35 eV/Å and two steps have gained under 0.03 eV.", "check_against_measurements": {"summary": "This method failed its comparison with measurements on such contacts. Against published electron barriers of 28 contacts on ZnO and β-Ga₂O₃, it was 0.57 eV off (root mean square), and 0.28 eV too low on average. The difference between two contacts was 0.75 eV off, which is worse than the 0.25 eV of predicting none, as it makes barriers vary with the metal far more than measured ones do. Compounds and interface energies are unchecked. That comparison came before the search was made to favour stoichiometric faces, and a rerun of most of its cases was still worse than predicting none. The calculated gaps of ZnO and β-Ga₂O₃ are only 2.50 and 4.19 eV, against a measured 3.35 (as quoted in Allen's thesis, University of Canterbury, 2008) and 4.88 (as quoted by Mock et al., Physical Review B 96, 245205, 2017), so hole barriers are probably too low. So these values are this method's, and aren't known to be a real contact's.", "properties": {}}, "notes": ["on this polar face the barrier is rough, as the potential's slope in the semiconductor's middle is followed in a straight line to the face", "every interface is clean and at 0 K; the search lets the outer 3 to 4 Å of each crystal mix, which for a reactive metal can take up most or all of the contact, as that may be only 11 Å thick", "the search is short and can miss the lowest arrangement, and the barriers have no image lowering or band bending", "the k-mesh is shifted to leave out the zone's centre, so states at a band's very edge aren't sampled; a negative barrier means that the Fermi level lies in the band, and its size is rough", "VASP supplied the band edges' small steps from the k-mesh to the true extrema, and the spin–orbit shift", "in choosing the cells, any more or less O than a stoichiometric face has was priced at whichever end of the semiconductor's range of chemical potentials favours it least", "the search could add or remove outer atoms, so the element that meets the contact needn't be the one that usually ends this face"], "caution": "Some of these results are doubtful; see the notes after them.", "electron_barrier_eV": -0.2, "hole_barrier_eV": 2.7, "hse06_band_gap_eV": 2.5, "interface_energy_J_per_m2": -1.69, "interface_energy_with_no_reservoir_J_per_m2": -0.4, "values_are": "means over the cells", "cells_without_a_result": 0, "barrier_standard_error_eV": 0.46, "barrier_standard_error_is": "from these cells' scatter", "chemical_potentials_against_the_elements_eV": {"Zn": -1.64, "O": -1.64, "Y": -0.67, "C": -0.34}, "cells": [{"contact_face": "(211)", "contact_strains_percent": [6.3, -2.5], "area_angstrom2": 54.5, "formula": "C28O58Y19Zn53", "electron_barrier_eV": 0.26, "hole_barrier_eV": 2.24, "interface_energy_J_per_m2": -2.21, "rough_electron_barrier_at_the_opposite_face_eV": -0.47, "depth_of_the_deepest_atom_whose_bonding_differs_from_the_bulks_angstrom": 5.5, "k_mesh": [4, 4, 1], "largest_force_eV_per_angstrom": 0.32, "relaxation_settled": true, "thickest_mixed_layer_angstrom": 3.4, "contact_atoms": 47, "contact_atoms_over_3.6_angstrom_from_the_semiconductors": 18, "structure_from_the_learned_potential": {"lattice_angstrom": [[-3.239, -5.61, 0.0], [6.478, -5.61, 0.0], [-3.885, 0.119, 38.077]], "species": ["Y", "Y", "C", "C", "C", "C", "Y", "Y", "C", "C", "C", "C", "Y", "Y", "O", "O", "Y", "O", "O", "O", "O", "Zn", "Zn", "Zn", "Zn", "Zn", "O", "O", "O", "O", "O", "O", "Zn", "Zn", "Zn", "Zn", "Zn", "Zn", "O", "O", "O", "O", "O", "O", "Zn", "Zn", "Zn", "Zn", "Zn", "Zn", "O", "O", "O", "O", "O", "O", "Zn", "Zn", "Zn", "Zn", "Zn", "Zn", "O", "O", "O", "O", "O", "O", "Zn", "Zn", "Zn", "Zn", "Zn", "Zn", "O", "O", "O", "O", "O", "O", "Zn", "Zn", "Zn", "Zn", "Zn", "Zn", "O", "O", "O", "O", "O", "O", "Zn", "Zn", "Zn", "Zn", "Zn", "Zn", "Zn", "Zn", "Zn", "Zn", "O", "O", "O", "Zn", "O", "Zn", "O", "O", "Zn", "Zn", "O", "Zn", "Zn", "O", "Zn", "Zn", "O", "O", "O", "O", "O", "Y", "Y", "Y", "Y", "O", "O", "C", "C", "C", "C", "O", "Y", "Y", "C", "C", "C", "C", "Y", "Y", "C", "C", "C", "C", "Y", "Y", "C", "C", "C", "C", "Y", "Y", "C", "C", "C", "C"], "cartesian_positions_angstrom": [[-1.066, -2.521, -15.638], [2.164, -5.305, -15.589], [3.051, -7.931, -14.95], [-0.236, -5.078, -14.782], [1.828, -7.714, -14.632], [-1.43, -4.848, -14.358], [2.553, -10.34, -13.858], [-0.387, -7.458, -13.684], [0.327, -1.583, -13.481], [3.363, -4.559, -13.429], [-0.923, -1.524, -13.258], [2.166, -4.324, -13.088], [-0.074, -3.795, -12.289], [3.185, -7.342, -12.264], [2.513, -9.416, -11.897], [0.818, -7.353, -11.817], [3.45, -3.683, -10.731], [4.836, -8.383, -10.799], [1.373, -2.806, -10.724], [3.244, -5.878, -10.648], [-0.322, -5.22, -10.599], [3.459, -9.93, -10.219], [1.294, -6.208, -10.179], [-1.933, -6.479, -10.105], [5.18, -6.471, -10.017], [-0.168, -3.481, -9.601], [3.284, -3.721, -8.429], [1.552, -6.534, -8.271], [3.243, -9.376, -8.264], [-1.598, -6.587, -8.115], [4.845, -6.575, -8.068], [0.003, -3.716, -7.776], [3.206, -5.585, -7.634], [1.638, -8.423, -7.611], [0.01, -0.02, -7.485], [1.759, -2.822, -7.472], [-0.024, -5.668, -7.421], [4.725, -8.405, -7.389], [1.62, -8.413, -5.637], [0.008, -5.626, -5.477], [-1.651, -2.797, -5.453], [3.221, -5.591, -5.636], [1.661, -2.808, -5.517], [-0.006, 0.003, -5.528], [3.268, -3.752, -4.902], [-1.629, -6.55, -4.887], [3.203, -9.355, -4.887], [1.644, -6.557, -4.91], [0.012, -3.73, -4.916], [4.826, -6.515, -4.908], [3.239, -3.74, -2.929], [-1.619, -6.545, -2.929], [3.239, -9.35, -2.929], [1.619, -6.545, -2.929], [0.0, -3.74, -2.929], [4.858, -6.545, -2.929], [1.619, -8.415, -2.296], [0.0, -5.61, -2.296], [-1.619, -2.805, -2.296], [3.239, -5.61, -2.296], [1.619, -2.805, -2.296], [0.0, 0.0, -2.296], [1.619, -8.415, -0.316], [0.0, -5.61, -0.316], [-1.619, -2.805, -0.316], [3.239, -5.61, -0.316], [1.619, -2.805, -0.316], [0.0, 0.0, -0.316], [3.239, -3.74, 0.316], [-1.619, -6.545, 0.316], [3.239, -9.35, 0.316], [1.619, -6.545, 0.316], [0.0, -3.74, 0.316], [4.858, -6.545, 0.316], [3.239, -3.74, 2.296], [-1.619, -6.545, 2.296], [3.239, -9.35, 2.296], [1.619, -6.545, 2.296], [0.0, -3.74, 2.296], [4.858, -6.545, 2.296], [1.619, -8.415, 2.929], [0.0, -5.61, 2.929], [-1.619, -2.805, 2.929], [3.239, -5.61, 2.929], [1.619, -2.805, 2.929], [0.0, 0.0, 2.929], [1.559, -8.482, 4.926], [0.025, -5.586, 4.979], [-1.596, -2.784, 4.935], [3.226, -5.647, 4.912], [1.596, -2.769, 4.908], [0.004, 0.025, 4.938], [3.16, -3.784, 5.735], [-1.607, -6.525, 5.537], [3.182, -9.323, 5.716], [1.613, -6.619, 5.302], [0.021, -3.719, 5.574], [4.866, -6.513, 5.438], [4.498, -8.366, 7.561], [3.366, -10.839, 7.742], [1.974, -2.859, 7.75], [3.154, -5.129, 7.873], [-0.026, -3.606, 7.739], [-1.549, -6.499, 7.595], [4.835, -6.315, 7.88], [0.001, -5.578, 8.328], [1.752, -6.431, 8.579], [1.909, -8.39, 8.924], [3.651, -9.422, 9.2], [3.313, -3.473, 9.131], [-0.348, -3.189, 9.7], [4.948, -6.555, 9.928], [0.037, -4.914, 10.491], [1.591, -6.22, 10.616], [3.501, -9.654, 11.09], [1.966, -8.303, 11.153], [3.434, -3.669, 11.055], [0.735, -1.538, 11.171], [3.577, -5.703, 11.034], [0.029, -0.072, 12.117], [1.974, -2.739, 12.169], [-1.869, -3.309, 12.639], [1.214, -6.21, 12.688], [0.234, -4.29, 12.692], [3.31, -7.087, 12.791], [3.373, -10.347, 14.058], [-0.0, -7.572, 13.94], [-0.932, -5.491, 14.326], [2.181, -8.37, 14.312], [4.762, -6.392, 14.669], [2.058, -4.032, 14.952], [-1.008, -1.653, 15.231], [2.271, -5.056, 15.653], [-0.286, -2.477, 15.843], [2.773, -7.417, 16.276], [-0.274, -4.779, 16.328], [3.77, -10.011, 16.775], [0.44, -7.278, 16.797], [2.547, -9.888, 17.142], [-0.778, -7.13, 17.189], [3.32, -4.063, 17.771], [0.132, -1.239, 17.918], [0.974, -3.902, 18.457], [4.218, -6.689, 18.416], [-0.266, -3.716, 18.797], [2.978, -6.528, 18.769], [0.598, -6.34, 19.415], [3.84, -9.116, 19.409], [-1.779, -6.114, 20.019], [1.448, -8.953, 19.984], [0.21, -0.33, 20.35], [3.435, -3.175, 20.289], [1.077, -2.96, 20.94], [4.323, -5.772, 20.969], [-1.3, -2.724, 21.651], [1.936, -5.544, 21.605], [3.928, -8.189, 21.922], [0.689, -5.389, 21.903]]}, "structure_relaxed_in_r2scan": {"lattice_angstrom": [[-3.239, -5.61, 0.0], [6.478, -5.61, 0.0], [-3.719, -0.058, 38.079]], "species": ["Y", "Y", "C", "C", "C", "C", "Y", "Y", "C", "C", "C", "C", "Y", "Y", "O", "O", "Y", "O", "O", "O", "O", "Zn", "Zn", "Zn", "Zn", "Zn", "O", "O", "O", "O", "O", "O", "Zn", "Zn", "Zn", "Zn", "Zn", "Zn", "O", "O", "O", "O", "O", "O", "Zn", "Zn", "Zn", "Zn", "Zn", "Zn", "O", "O", "O", "O", "O", "O", "Zn", "Zn", "Zn", "Zn", "Zn", "Zn", "O", "O", "O", "O", "O", "O", "Zn", "Zn", "Zn", "Zn", "Zn", "Zn", "O", "O", "O", "O", "O", "O", "Zn", "Zn", "Zn", "Zn", "Zn", "Zn", "O", "O", "O", "O", "O", "O", "Zn", "Zn", "Zn", "Zn", "Zn", "Zn", "Zn", "Zn", "Zn", "Zn", "O", "O", "O", "Zn", "O", "Zn", "O", "O", "Zn", "Zn", "O", "Zn", "Zn", "O", "Zn", "Zn", "O", "O", "O", "O", "O", "Y", "Y", "Y", "Y", "O", "O", "C", "C", "C", "C", "O", "Y", "Y", "C", "C", "C", "C", "Y", "Y", "C", "C", "C", "C", "Y", "Y", "C", "C", "C", "C", "Y", "Y", "C", "C", "C", "C"], "cartesian_positions_angstrom": [[-1.128, -2.535, -15.54], [2.056, -5.296, -15.496], [3.0, -7.93, -14.894], [-0.267, -5.041, -14.751], [1.768, -7.752, -14.581], [-1.506, -4.88, -14.356], [2.564, -10.392, -13.779], [-0.478, -7.439, -13.701], [0.298, -1.602, -13.412], [3.368, -4.599, -13.384], [-0.967, -1.564, -13.187], [2.167, -4.352, -13.046], [-0.076, -3.844, -12.334], [3.169, -7.357, -12.256], [2.427, -9.413, -11.765], [0.779, -7.342, -11.795], [3.449, -3.692, -10.762], [4.822, -8.395, -10.744], [1.382, -2.814, -10.69], [3.249, -5.904, -10.605], [-0.355, -5.231, -10.568], [3.494, -9.89, -10.183], [1.271, -6.232, -10.188], [-1.928, -6.503, -10.117], [5.171, -6.508, -10.026], [-0.146, -3.493, -9.616], [3.294, -3.72, -8.418], [1.547, -6.532, -8.264], [3.244, -9.379, -8.218], [-1.609, -6.589, -8.096], [4.847, -6.572, -8.06], [0.001, -3.715, -7.775], [3.205, -5.582, -7.661], [1.632, -8.418, -7.605], [0.008, -0.024, -7.48], [1.761, -2.827, -7.482], [-0.031, -5.662, -7.433], [4.74, -8.399, -7.387], [1.62, -8.413, -5.621], [0.008, -5.627, -5.478], [-1.648, -2.798, -5.444], [3.219, -5.593, -5.64], [1.664, -2.812, -5.514], [-0.005, -0.0, -5.516], [3.269, -3.756, -4.902], [-1.625, -6.554, -4.889], [3.206, -9.356, -4.887], [1.644, -6.554, -4.911], [0.015, -3.732, -4.916], [4.824, -6.514, -4.91], [3.239, -3.74, -2.929], [-1.619, -6.545, -2.929], [3.239, -9.35, -2.929], [1.619, -6.545, -2.929], [0.0, -3.74, -2.929], [4.858, -6.545, -2.929], [1.619, -8.415, -2.296], [0.0, -5.61, -2.296], [-1.619, -2.805, -2.296], [3.239, -5.61, -2.296], [1.619, -2.805, -2.296], [0.0, 0.0, -2.296], [1.619, -8.415, -0.316], [0.0, -5.61, -0.316], [-1.619, -2.805, -0.316], [3.239, -5.61, -0.316], [1.619, -2.805, -0.316], [0.0, 0.0, -0.316], [3.239, -3.74, 0.316], [-1.619, -6.545, 0.316], [3.239, -9.35, 0.316], [1.619, -6.545, 0.316], [0.0, -3.74, 0.316], [4.858, -6.545, 0.316], [3.239, -3.74, 2.296], [-1.619, -6.545, 2.296], [3.239, -9.35, 2.296], [1.619, -6.545, 2.296], [0.0, -3.74, 2.296], [4.858, -6.545, 2.296], [1.619, -8.415, 2.929], [0.0, -5.61, 2.929], [-1.619, -2.805, 2.929], [3.239, -5.61, 2.929], [1.619, -2.805, 2.929], [0.0, 0.0, 2.929], [1.554, -8.502, 4.94], [0.045, -5.58, 4.942], [-1.576, -2.793, 4.884], [3.225, -5.662, 4.87], [1.599, -2.778, 4.886], [0.017, 0.049, 4.928], [3.136, -3.814, 5.716], [-1.596, -6.518, 5.491], [3.243, -9.304, 5.755], [1.622, -6.627, 5.287], [0.011, -3.707, 5.626], [4.874, -6.54, 5.506], [4.414, -8.588, 7.811], [3.305, -11.366, 7.926], [2.011, -2.927, 7.851], [3.137, -5.23, 7.842], [-0.034, -3.704, 7.7], [-1.457, -6.592, 7.507], [4.762, -6.376, 7.519], [-0.038, -5.594, 8.435], [1.73, -6.512, 8.625], [1.975, -8.503, 8.886], [3.342, -9.944, 9.179], [3.408, -3.62, 9.089], [-0.11, -3.02, 9.651], [4.618, -6.942, 9.892], [0.059, -4.893, 10.446], [1.599, -6.272, 10.621], [3.555, -9.881, 11.056], [2.063, -8.421, 11.161], [3.519, -3.767, 11.027], [1.151, -1.559, 11.026], [3.563, -5.773, 11.057], [0.228, -0.296, 12.149], [2.164, -2.946, 12.271], [-1.852, -3.464, 12.636], [1.213, -6.303, 12.66], [0.288, -4.328, 12.64], [3.34, -7.24, 12.723], [3.47, -10.486, 14.001], [0.064, -7.671, 13.928], [-0.88, -5.576, 14.382], [2.233, -8.425, 14.356], [4.841, -6.586, 14.638], [1.953, -4.196, 14.946], [-0.92, -1.764, 15.302], [2.447, -5.026, 15.753], [-0.193, -2.513, 16.007], [2.843, -7.448, 16.264], [-0.218, -4.853, 16.347], [3.839, -10.069, 16.858], [0.558, -7.3, 16.904], [2.618, -9.947, 17.242], [-0.682, -7.183, 17.285], [3.421, -4.06, 17.87], [0.283, -1.303, 17.965], [1.062, -3.988, 18.548], [4.314, -6.775, 18.464], [-0.179, -3.823, 18.878], [3.09, -6.609, 18.836], [0.7, -6.462, 19.46], [3.929, -9.175, 19.468], [-1.682, -6.229, 20.103], [1.571, -9.023, 20.083], [0.304, -0.457, 20.415], [3.544, -3.303, 20.389], [1.204, -3.125, 21.016], [4.424, -5.845, 21.08], [-1.186, -2.853, 21.711], [2.019, -5.683, 21.66], [4.044, -8.314, 21.978], [0.776, -5.548, 21.969]]}}, {"contact_face": "(100)", "contact_strains_percent": [4.8, 1.7], "area_angstrom2": 72.7, "formula": "C42O72Y28Zn70", "electron_barrier_eV": -0.66, "hole_barrier_eV": 3.16, "interface_energy_J_per_m2": -1.17, "rough_electron_barrier_at_the_opposite_face_eV": 0.1, "depth_of_the_deepest_atom_whose_bonding_differs_from_the_bulks_angstrom": 5.3, "k_mesh": [4, 2, 1], "largest_force_eV_per_angstrom": 0.112, "relaxation_settled": true, "thickest_mixed_layer_angstrom": 2.9, "contact_atoms": 70, "contact_atoms_over_3.6_angstrom_from_the_semiconductors": 31, "structure_from_the_learned_potential": {"lattice_angstrom": [[6.478, 0.0, 0.0], [0.0, 11.219, 0.0], [-3.081, 2.075, 39.539]], "species": ["C", "C", "C", "C", "Y", "C", "Y", "Y", "C", "O", "O", "C", "Y", "O", "Y", "C", "O", "Y", "Y", "O", "Y", "Zn", "O", "O", "O", "Zn", "Zn", "Zn", "Zn", "Zn", "Zn", "Zn", "O", "O", "O", "O", "O", "O", "O", "O", "Zn", "Zn", "Zn", "Zn", "Zn", "Zn", "Zn", "Zn", "O", "O", "O", "O", "O", "O", "O", "O", "Zn", "Zn", "Zn", "Zn", "Zn", "Zn", "Zn", "Zn", "O", "O", "O", "O", "O", "O", "O", "O", "Zn", "Zn", "Zn", "Zn", "Zn", "Zn", "Zn", "Zn", "O", "O", "O", "O", "O", "O", "O", "O", "Zn", "Zn", "Zn", "Zn", "Zn", "Zn", "Zn", "Zn", "O", "O", "O", "O", "O", "O", "O", "O", "Zn", "Zn", "Zn", "Zn", "Zn", "Zn", "Zn", "Zn", "O", "O", "O", "O", "O", "O", "O", "O", "Zn", "Zn", "Zn", "Zn", "Zn", "Zn", "Zn", "Zn", "Zn", "Zn", "Zn", "Zn", "Zn", "O", "O", "O", "O", "O", "O", "Zn", "Zn", "Zn", "O", "O", "Zn", "Zn", "O", "O", "Zn", "O", "Zn", "Y", "Zn", "O", "Zn", "O", "Y", "O", "O", "C", "Y", "C", "C", "Y", "C", "Y", "O", "Y", "C", "C", "C", "C", "Y", "C", "C", "Y", "C", "C", "C", "Y", "Y", "Y", "C", "C", "C", "C", "C", "C", "Y", "Y", "Y", "C", "C", "C", "C", "C", "C", "Y", "Y", "Y", "C", "C", "C", "C", "C", "C", "Y", "Y", "Y", "C", "C", "C"], "cartesian_positions_angstrom": [[2.374, 4.347, -15.657], [1.104, 4.378, -15.666], [2.108, 8.376, -15.484], [2.042, 0.681, -15.354], [5.929, 0.62, -15.235], [3.311, 0.611, -15.297], [4.893, 4.489, -15.123], [5.85, 8.274, -14.951], [1.903, 7.4, -14.677], [5.693, 6.244, -14.008], [0.059, 10.191, -13.842], [5.602, 2.426, -13.666], [2.369, 9.954, -13.458], [4.331, 8.692, -13.324], [1.285, 5.388, -13.408], [6.531, 3.216, -13.374], [3.441, 4.663, -13.176], [4.238, 6.66, -12.442], [3.461, 2.432, -12.407], [3.598, 0.168, -12.31], [5.372, 10.187, -11.871], [1.458, 7.686, -11.427], [1.861, 3.057, -10.834], [0.419, 11.359, -10.925], [4.806, 2.816, -10.692], [0.181, 1.96, -10.294], [5.188, 4.761, -10.151], [1.507, 9.93, -10.143], [5.926, 7.303, -10.063], [1.584, 5.175, -10.218], [3.402, 7.874, -9.881], [3.222, 2.618, -9.563], [0.06, 1.902, -8.279], [1.657, 4.699, -8.27], [1.617, 10.258, -8.229], [6.419, 7.439, -8.145], [4.863, 4.602, -8.17], [4.849, 10.285, -8.25], [3.228, 7.514, -8.001], [3.249, 1.891, -7.879], [6.436, 11.219, -7.648], [3.268, 11.14, -7.555], [3.277, 5.608, -7.515], [1.54, 8.409, -7.488], [4.881, 8.524, -7.464], [6.488, 5.581, -7.505], [1.543, 2.856, -7.43], [4.994, 2.763, -7.418], [0.002, 0.006, -5.63], [3.23, 11.205, -5.562], [1.608, 2.824, -5.502], [6.484, 5.599, -5.556], [4.884, 2.8, -5.488], [3.246, 5.607, -5.554], [1.597, 8.416, -5.535], [4.861, 8.425, -5.509], [4.868, 10.31, -4.91], [1.602, 10.296, -4.914], [6.493, 1.827, -4.882], [4.86, 4.677, -4.889], [3.239, 1.848, -4.917], [1.63, 4.694, -4.882], [6.465, 7.471, -4.892], [3.231, 7.489, -4.91], [4.858, 10.284, -2.929], [1.619, 10.284, -2.929], [6.478, 1.87, -2.929], [4.858, 4.675, -2.929], [3.239, 1.87, -2.929], [1.619, 4.675, -2.929], [6.478, 7.48, -2.929], [3.239, 7.48, -2.929], [0.0, 0.0, -2.296], [3.239, 11.219, -2.296], [1.619, 2.805, -2.296], [6.478, 5.61, -2.296], [4.858, 2.805, -2.296], [3.239, 5.61, -2.296], [1.619, 8.415, -2.296], [4.858, 8.415, -2.296], [0.0, 0.0, -0.316], [3.239, 11.219, -0.316], [1.619, 2.805, -0.316], [6.478, 5.61, -0.316], [4.858, 2.805, -0.316], [3.239, 5.61, -0.316], [1.619, 8.415, -0.316], [4.858, 8.415, -0.316], [4.858, 10.284, 0.316], [1.619, 10.284, 0.316], [6.478, 1.87, 0.316], [4.858, 4.675, 0.316], [3.239, 1.87, 0.316], [1.619, 4.675, 0.316], [6.478, 7.48, 0.316], [3.239, 7.48, 0.316], [4.858, 10.284, 2.296], [1.619, 10.284, 2.296], [6.478, 1.87, 2.296], [4.858, 4.675, 2.296], [3.239, 1.87, 2.296], [1.619, 4.675, 2.296], [6.478, 7.48, 2.296], [3.239, 7.48, 2.296], [0.0, 0.0, 2.929], [3.239, 11.219, 2.929], [1.619, 2.805, 2.929], [6.478, 5.61, 2.929], [4.858, 2.805, 2.929], [3.239, 5.61, 2.929], [1.619, 8.415, 2.929], [4.858, 8.415, 2.929], [0.002, 0.032, 4.962], [3.28, 11.256, 5.005], [1.616, 2.813, 4.978], [6.443, 5.594, 4.949], [4.961, 2.74, 4.858], [3.191, 5.587, 4.849], [1.574, 8.421, 4.922], [4.805, 8.404, 4.924], [4.906, 10.236, 5.556], [1.621, 10.298, 5.457], [6.509, 1.878, 5.697], [4.811, 4.673, 5.532], [3.283, 1.956, 5.324], [1.603, 4.7, 5.607], [6.412, 7.462, 5.538], [3.202, 7.41, 5.671], [4.232, 3.642, 7.561], [1.536, 3.044, 8.595], [1.847, 8.35, 7.647], [3.327, 11.32, 7.865], [3.232, 6.141, 7.833], [0.015, 7.582, 7.573], [1.626, 4.789, 7.63], [6.617, 1.885, 7.731], [1.725, 10.311, 7.513], [4.938, 10.298, 7.612], [3.336, 1.952, 8.386], [4.968, 8.47, 8.396], [0.091, 5.786, 8.362], [0.138, 11.143, 8.233], [3.184, 7.85, 8.991], [4.688, 5.195, 8.9], [5.561, 2.167, 9.384], [3.368, 2.516, 10.438], [6.234, 0.348, 10.175], [0.54, 5.849, 10.358], [3.543, 7.72, 10.833], [5.427, 8.365, 10.508], [1.806, 4.416, 10.827], [5.131, 4.93, 10.978], [5.527, 10.123, 11.147], [3.18, 5.757, 11.492], [0.52, 7.537, 11.363], [2.182, 8.398, 12.055], [0.106, 1.682, 12.025], [2.184, 0.997, 12.213], [0.943, 3.665, 12.684], [4.909, 10.336, 13.202], [2.314, 10.282, 13.27], [5.208, 6.521, 13.367], [6.48, 6.557, 13.27], [2.622, 6.573, 13.44], [6.203, 10.37, 13.264], [2.982, 2.634, 13.402], [5.231, 2.409, 13.698], [6.141, 4.295, 14.661], [3.456, 4.574, 15.067], [3.082, 8.41, 15.177], [1.779, 8.431, 15.192], [1.637, 0.935, 15.18], [5.674, 8.372, 15.142], [2.17, 4.622, 15.174], [2.939, 0.888, 15.227], [5.496, 0.833, 15.262], [4.967, 10.204, 16.994], [5.061, 2.76, 16.948], [5.054, 6.512, 16.915], [2.377, 10.246, 16.983], [2.473, 2.765, 16.995], [2.468, 6.523, 17.004], [6.272, 10.2, 16.999], [6.357, 2.814, 16.89], [6.342, 6.469, 16.881], [1.777, 0.897, 18.776], [1.83, 4.661, 18.785], [1.738, 8.352, 18.798], [5.679, 0.883, 18.782], [5.71, 4.64, 18.694], [5.636, 8.37, 18.794], [3.079, 0.904, 18.784], [3.13, 4.642, 18.79], [3.038, 8.353, 18.799], [5.144, 2.759, 20.531], [4.975, 6.511, 20.577], [5.019, 10.24, 20.563], [2.529, 2.747, 20.585], [2.4, 6.5, 20.636], [2.424, 10.25, 20.61], [6.448, 2.763, 20.542], [6.271, 6.497, 20.59], [6.324, 10.246, 20.575], [1.81, 4.662, 22.454], [1.659, 8.436, 22.531], [1.889, 0.816, 22.496], [5.692, 4.568, 22.335], [5.529, 8.437, 22.42], [5.789, 0.889, 22.344], [3.089, 4.524, 22.408], [2.938, 8.486, 22.435], [3.181, 0.877, 22.456]]}, "structure_relaxed_in_r2scan": {"lattice_angstrom": [[6.478, 0.0, 0.0], [0.0, 11.219, 0.0], [-3.087, 2.087, 39.486]], "species": ["C", "C", "C", "C", "Y", "C", "Y", "Y", "C", "O", "O", "C", "Y", "O", "Y", "C", "O", "Y", "Y", "O", "Y", "Zn", "O", "O", "O", "Zn", "Zn", "Zn", "Zn", "Zn", "Zn", "Zn", "O", "O", "O", "O", "O", "O", "O", "O", "Zn", "Zn", "Zn", "Zn", "Zn", "Zn", "Zn", "Zn", "O", "O", "O", "O", "O", "O", "O", "O", "Zn", "Zn", "Zn", "Zn", "Zn", "Zn", "Zn", "Zn", "O", "O", "O", "O", "O", "O", "O", "O", "Zn", "Zn", "Zn", "Zn", "Zn", "Zn", "Zn", "Zn", "O", "O", "O", "O", "O", "O", "O", "O", "Zn", "Zn", "Zn", "Zn", "Zn", "Zn", "Zn", "Zn", "O", "O", "O", "O", "O", "O", "O", "O", "Zn", "Zn", "Zn", "Zn", "Zn", "Zn", "Zn", "Zn", "O", "O", "O", "O", "O", "O", "O", "O", "Zn", "Zn", "Zn", "Zn", "Zn", "Zn", "Zn", "Zn", "Zn", "Zn", "Zn", "Zn", "Zn", "O", "O", "O", "O", "O", "O", "Zn", "Zn", "Zn", "O", "O", "Zn", "Zn", "O", "O", "Zn", "O", "Zn", "Y", "Zn", "O", "Zn", "O", "Y", "O", "O", "C", "Y", "C", "C", "Y", "C", "Y", "O", "Y", "C", "C", "C", "C", "Y", "C", "C", "Y", "C", "C", "C", "Y", "Y", "Y", "C", "C", "C", "C", "C", "C", "Y", "Y", "Y", "C", "C", "C", "C", "C", "C", "Y", "Y", "Y", "C", "C", "C", "C", "C", "C", "Y", "Y", "Y", "C", "C", "C"], "cartesian_positions_angstrom": [[2.362, 4.339, -15.653], [1.092, 4.339, -15.631], [2.155, 8.368, -15.42], [2.017, 0.681, -15.3], [5.93, 0.64, -15.224], [3.284, 0.646, -15.221], [4.858, 4.478, -15.113], [5.867, 8.279, -14.893], [1.917, 7.398, -14.607], [5.693, 6.209, -14.008], [0.056, 10.202, -13.814], [5.606, 2.462, -13.646], [2.34, 9.939, -13.376], [4.341, 8.693, -13.301], [1.277, 5.394, -13.392], [6.584, 3.177, -13.335], [3.441, 4.638, -13.2], [4.234, 6.645, -12.418], [3.451, 2.435, -12.385], [3.593, 0.18, -12.27], [5.351, 10.167, -11.844], [1.44, 7.643, -11.414], [1.865, 3.032, -10.797], [0.417, 11.325, -10.894], [4.818, 2.818, -10.67], [0.176, 1.95, -10.297], [5.126, 4.832, -10.128], [1.486, 9.863, -10.145], [5.86, 7.343, -10.098], [1.623, 5.158, -10.233], [3.43, 7.765, -9.901], [3.253, 2.61, -9.554], [0.064, 1.901, -8.258], [1.658, 4.704, -8.252], [1.618, 10.254, -8.226], [6.425, 7.453, -8.155], [4.879, 4.601, -8.135], [4.852, 10.3, -8.187], [3.211, 7.513, -7.979], [3.246, 1.895, -7.859], [6.452, 11.221, -7.66], [3.254, 11.141, -7.555], [3.283, 5.611, -7.529], [1.539, 8.407, -7.499], [4.87, 8.509, -7.49], [6.497, 5.604, -7.524], [1.544, 2.871, -7.436], [4.999, 2.765, -7.415], [0.006, 0.009, -5.613], [3.227, 11.208, -5.544], [1.607, 2.83, -5.493], [6.486, 5.606, -5.553], [4.887, 2.8, -5.473], [3.25, 5.606, -5.545], [1.595, 8.419, -5.522], [4.86, 8.426, -5.506], [4.87, 10.31, -4.927], [1.603, 10.295, -4.92], [6.497, 1.83, -4.888], [4.866, 4.683, -4.901], [3.238, 1.855, -4.926], [1.631, 4.703, -4.892], [6.464, 7.478, -4.903], [3.231, 7.493, -4.926], [4.858, 10.284, -2.929], [1.619, 10.284, -2.929], [6.478, 1.87, -2.929], [4.858, 4.675, -2.929], [3.239, 1.87, -2.929], [1.619, 4.675, -2.929], [6.478, 7.48, -2.929], [3.239, 7.48, -2.929], [0.0, 0.0, -2.296], [3.239, 11.219, -2.296], [1.619, 2.805, -2.296], [6.478, 5.61, -2.296], [4.858, 2.805, -2.296], [3.239, 5.61, -2.296], [1.619, 8.415, -2.296], [4.858, 8.415, -2.296], [0.0, 0.0, -0.316], [3.239, 11.219, -0.316], [1.619, 2.805, -0.316], [6.478, 5.61, -0.316], [4.858, 2.805, -0.316], [3.239, 5.61, -0.316], [1.619, 8.415, -0.316], [4.858, 8.415, -0.316], [4.858, 10.284, 0.316], [1.619, 10.284, 0.316], [6.478, 1.87, 0.316], [4.858, 4.675, 0.316], [3.239, 1.87, 0.316], [1.619, 4.675, 0.316], [6.478, 7.48, 0.316], [3.239, 7.48, 0.316], [4.858, 10.284, 2.296], [1.619, 10.284, 2.296], [6.478, 1.87, 2.296], [4.858, 4.675, 2.296], [3.239, 1.87, 2.296], [1.619, 4.675, 2.296], [6.478, 7.48, 2.296], [3.239, 7.48, 2.296], [0.0, 0.0, 2.929], [3.239, 11.219, 2.929], [1.619, 2.805, 2.929], [6.478, 5.61, 2.929], [4.858, 2.805, 2.929], [3.239, 5.61, 2.929], [1.619, 8.415, 2.929], [4.858, 8.415, 2.929], [0.014, 0.016, 4.94], [3.287, 11.314, 5.003], [1.647, 2.819, 4.926], [6.411, 5.585, 4.966], [5.031, 2.734, 4.824], [3.193, 5.575, 4.862], [1.563, 8.432, 4.91], [4.787, 8.411, 4.916], [4.9, 10.262, 5.558], [1.646, 10.322, 5.47], [6.56, 1.874, 5.696], [4.786, 4.592, 5.47], [3.331, 2.03, 5.5], [1.585, 4.674, 5.625], [6.4, 7.47, 5.544], [3.192, 7.425, 5.652], [4.018, 3.436, 7.581], [1.299, 3.139, 8.753], [1.843, 8.345, 7.643], [3.324, 11.258, 7.95], [3.178, 6.148, 7.827], [0.009, 7.582, 7.571], [1.586, 4.79, 7.64], [6.698, 1.853, 7.672], [1.725, 10.305, 7.532], [4.955, 10.284, 7.591], [3.597, 1.744, 8.731], [5.002, 8.493, 8.443], [0.064, 5.797, 8.368], [0.129, 11.18, 8.239], [3.205, 7.877, 8.964], [4.63, 5.092, 8.686], [5.504, 2.149, 9.42], [3.165, 2.381, 10.581], [6.175, 0.357, 10.186], [0.423, 5.818, 10.359], [3.488, 7.793, 10.827], [5.418, 8.38, 10.514], [1.768, 4.428, 10.925], [4.966, 4.887, 10.838], [5.501, 10.135, 11.199], [3.139, 5.866, 11.423], [0.487, 7.494, 11.396], [2.132, 8.439, 12.041], [0.166, 1.716, 12.008], [2.282, 1.04, 12.096], [1.033, 3.656, 12.72], [4.922, 10.367, 13.214], [2.322, 10.312, 13.296], [5.236, 6.496, 13.33], [6.515, 6.567, 13.295], [2.643, 6.606, 13.47], [6.22, 10.446, 13.25], [3.044, 2.647, 13.432], [5.288, 2.446, 13.697], [6.172, 4.311, 14.653], [3.472, 4.557, 15.109], [3.108, 8.419, 15.182], [1.784, 8.44, 15.176], [1.652, 0.94, 15.143], [5.705, 8.38, 15.118], [2.183, 4.674, 15.182], [2.97, 0.878, 15.204], [5.535, 0.852, 15.249], [4.997, 10.203, 17.008], [5.069, 2.738, 16.97], [5.076, 6.515, 16.909], [2.402, 10.222, 16.917], [2.477, 2.741, 16.908], [2.489, 6.584, 16.95], [6.298, 10.203, 17.0], [6.367, 2.784, 16.909], [6.362, 6.479, 16.889], [1.805, 0.883, 18.792], [1.84, 4.648, 18.748], [1.766, 8.374, 18.813], [5.697, 0.885, 18.825], [5.716, 4.627, 18.656], [5.666, 8.385, 18.84], [3.096, 0.885, 18.79], [3.13, 4.648, 18.756], [3.061, 8.368, 18.813], [5.092, 2.764, 20.531], [4.999, 6.504, 20.527], [5.005, 10.245, 20.589], [2.476, 2.739, 20.622], [2.433, 6.49, 20.648], [2.417, 10.243, 20.661], [6.401, 2.765, 20.51], [6.298, 6.49, 20.549], [6.316, 10.253, 20.585], [1.798, 4.651, 22.42], [1.667, 8.415, 22.489], [1.885, 0.859, 22.479], [5.663, 4.564, 22.275], [5.516, 8.48, 22.424], [5.776, 0.886, 22.353], [3.091, 4.551, 22.369], [2.951, 8.477, 22.433], [3.185, 0.881, 22.444]]}}], "notes_on_the_results": {"notes": ["in cells 1 and 2 one or more of the contact's atoms have at least four O neighbours, as in their oxide, which the mixed layer's thickness can miss; the barrier is that of this reacted interface", "in cell 1 the two interfaces together hold much more O than the semiconductor's formula gives, as the search could add and remove atoms; a real contact with less O to draw on could have another barrier", "at electron barriers under 0.37 eV the Fermi level is inside r²SCAN's own conduction band, whose electrons may hold the barrier up", "in all of its cells the two crystals have mixed, so the interface isn't abrupt: the barrier there is that of the mixed layer found, and not of the contact's own crystal and face, and the interface energy includes the heat of that reaction, as far as this thin cell and short search let it go", "the search could add or remove atoms at the chemical potentials given, as if from a reservoir, and the interface energy includes what that gained; had the two crystals been their only source, with pure elements left over, the same cells would give −0.40 J/m², or less if those elements reacted in turn"]}, "run_times": ["structure search with the learned potential PET-MAD, 4 runs (158 to 212 atoms): 529 to 1,265 s each on 16 vCPUs (AMD EPYC, Intel Xeon).", "r²SCAN relaxation in our DFT code, 2 runs (158 to 212 atoms): 351 to 385 s each on 16 vCPUs (AMD EPYC, Intel Xeon).", "r²SCAN single point in our DFT code (158 atoms): 2,009 s on 16 vCPUs (Intel Xeon).", "r²SCAN single point in our DFT code (212 atoms): 225 s on 16 vCPUs (AMD EPYC)."]}